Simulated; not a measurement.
{"material": "amorphous SiO₂/largely crystalline HfO₂ with an oxide layer of 50% Ge and 50% Mo", "family": "dipole layers between amorphous silica and largely crystalline hafnia", "design": {"dopant": "Mo", "codopant": "Ge", "share": 50}, "added_cations_1e14_per_cm2": {"Ge": 3.63, "Mo": 3.63}, "method": "Learned potentials made this structure. NEP89 quenched the two films, and PET-MAD relaxed them, and then, with every mass set to 25 u, melted the middle of the stack at 5000 K, held it at 3200 K for 4.5 ps, cooled it to 1400 K in 9 ps and then to 100 K, and relaxed it. r²SCAN at 500 eV (PAW, Γ point, dipole correction) then relaxed it for up to 12 steps, towards 0.12 eV/Å. Atoms tagged 0 stayed where the potentials put them, and those tagged 2 moved as one body. The undoped stacks' and crystalline oxides' values were calculated beforehand in the DFT code, with the same PAW files. A threshold shift is the vacuum step of a blank, which is the same stack with a layer of HfO₂, less this stack's.", "check_against_measurements": "This method missed its check: for six elements, differences between mean shifts were 0.32 V off, where 0.25 was allowed and predicting no change gives 0.44. That supports a large change's direction, and not its size. The other quantities are unchecked. No measured shift was compared for Ge. No measured shift was compared for Mo.", "limits": "There is no silicon channel, gate metal or fixed charge, and the layer was put at the interface by hand. The potentials have no explicit long-range electrostatics. PET-MAD's energies favour large dipoles more than r²SCAN's do, so it probably exaggerates differences between layers. The slab's free faces can set its gap. The melt's height is fixed by an assumed volume for each oxide, which the added thickness mostly repeats.", "note": "This is one small glass. Its step scatters from glass to glass by 0.6 to 1.2 V, depending on the layer, so only the mean of many is a prediction. A state's shares are as the DFT code divides it among the atoms, and another division would give other shares.", "zero_of_the_shifts": "The blank only adds HfO₂ to HfO₂, which should shift nothing, yet its vacuum step lies 0.26 ± 0.05 V from that of the stack with no layer, for an unknown cause. So the zero of these shifts is unsure by about that much, and those from the blank were mostly more negative than the measured ones.", "threshold_shift_of_all_cells_V": {"mean": -0.362, "standard_error": 0.067, "cells": 127, "mean_from_the_stack_with_no_layer": -0.097}, "r2SCAN": {"vacuum_step_hafnia_less_silica_eV": 0.657, "slab_gap_eV": 1.401, "highest_filled_state_shares": {"O": 0.94, "Si": 0.0, "Hf": 0.05, "Mo": 0.0, "Ge": 0.0}, "lowest_empty_state_shares": {"O": 0.38, "Si": 0.01, "Hf": 0.03, "Mo": 0.57, "Ge": 0.01}, "threshold_shift_V": -1.431, "largest_force_left_eV_per_angstrom": 0.116, "dopants": {"Ge": {"effective_coordination_number": 3.82, "oxygen_bond_angstrom": 1.758, "share_of_its_oxygens_on_Si": 0.25, "share_of_its_oxygens_on_Hf": 0.75}, "Mo": {"effective_coordination_number": 3.86, "oxygen_bond_angstrom": 1.789, "share_of_its_oxygens_on_Si": 0.24, "share_of_its_oxygens_on_Hf": 0.41}}, "Si_O_Si_bridges": 42, "oxygens_on_one_Si": 12, "O_O_bonds": 0}, "structure_from_the_learned_potentials": {"cell_angstrom": [10.5, 10.5, 30.0], "elements": "O O O O O O Si O O O O Si O Si O O O O O O Si Si O O O Si O O Si Si O O Si O O O Si Si O O O Si O Si O Si O O O O O Si Si Si O O Si Si O Si O Si O Si O O O Si O O O Si O O O Hf O O O Hf Hf Hf O O O Hf Hf O O O O O O O O O O O Hf O O Hf O Hf O Hf O O Hf Hf O O Hf O O Hf Hf Hf O O O O O Hf Hf Hf O O O O O O Hf O O O Hf Hf O O Hf Hf O O O O O O Mo O Mo Mo O O O O O O Mo O O O Ge O O O Ge O Ge Ge O O", "tags": "1000110101101101010001000110101111010011010010111001100011011011001000101211222212112122121222211111122121122121211221122221211112122112111222121111111111111111111111111111", "positions_angstrom": [[0.569, 7.207, 13.648], [0.661, 9.747, 8.156], [6.392, 0.08, 5.891], [7.056, 6.276, 7.781], [8.996, 0.804, 11.604], [6.588, 4.332, 9.572], [3.548, 4.322, 8.403], [0.67, 0.808, 13.075], [1.014, 5.761, 5.533], [2.313, 8.474, 9.756], [3.967, 8.263, 7.139], [2.032, 4.522, 5.832], [3.468, 6.344, 12.036], [6.406, 9.355, 9.904], [0.21, 8.219, 6.038], [8.544, 2.0, 9.402], [8.786, 9.761, 6.881], [3.564, 5.314, 9.668], [6.623, 9.384, 8.305], [3.448, 2.837, 9.05], [7.683, 5.137, 8.712], [5.581, 7.39, 14.618], [4.848, 4.446, 7.434], [6.923, 8.059, 5.956], [3.56, 4.6, 5.18], [10.212, 6.333, 9.528], [6.915, 5.591, 11.815], [0.083, 6.417, 7.944], [0.803, 9.098, 9.616], [8.781, 2.547, 7.905], [7.066, 8.129, 10.722], [2.373, 3.982, 11.753], [0.08, 10.449, 14.362], [2.671, 9.061, 12.544], [0.452, 0.403, 5.778], [0.377, 2.56, 11.054], [10.4, 6.648, 6.334], [6.131, 1.59, 6.458], [0.537, 5.247, 10.425], [8.635, 7.224, 12.702], [1.228, 3.154, 5.383], [0.766, 4.081, 11.563], [7.602, 1.926, 7.018], [0.953, 1.858, 6.344], [10.328, 7.901, 10.051], [5.069, 4.354, 5.827], [8.685, 5.885, 9.737], [6.078, 7.77, 13.107], [7.182, 2.793, 11.547], [2.431, 1.623, 6.954], [10.278, 2.245, 7.398], [0.074, 1.073, 11.601], [7.81, 1.517, 10.755], [3.51, 1.493, 8.146], [5.62, 2.829, 5.507], [5.017, 1.381, 7.612], [7.166, 7.175, 12.067], [6.423, 4.199, 11.182], [8.871, 6.285, 5.848], [3.576, 4.96, 11.264], [0.895, 10.402, 10.683], [7.275, 6.494, 6.189], [9.725, 0.924, 15.359], [9.588, 7.74, 13.893], [2.263, 4.556, 7.444], [8.531, 4.134, 7.773], [6.724, 0.334, 10.506], [10.399, 9.663, 6.71], [6.222, 5.468, 5.434], [3.064, 0.186, 8.955], [9.558, 9.358, 13.772], [7.186, 9.444, 6.77], [2.594, 10.465, 19.01], [4.117, 10.27, 24.808], [9.82, 4.881, 15.617], [0.682, 0.661, 19.38], [9.354, 2.623, 22.806], [7.614, 7.829, 24.762], [7.619, 10.272, 24.81], [5.865, 3.87, 24.39], [5.92, 7.96, 20.693], [7.616, 1.212, 23.285], [7.882, 10.112, 17.309], [4.051, 4.03, 20.936], [4.115, 2.577, 24.757], [3.23, 1.907, 13.911], [4.12, 6.457, 23.284], [9.367, 0.093, 22.996], [4.457, 9.278, 20.893], [4.114, 5.02, 24.816], [1.0, 1.324, 21.171], [2.36, 2.616, 22.805], [0.62, 5.016, 24.82], [9.362, 7.87, 22.804], [5.869, 0.094, 22.993], [6.602, 3.494, 16.43], [0.551, 4.009, 21.124], [1.515, 4.249, 16.613], [4.308, 5.47, 19.374], [7.719, 4.041, 21.094], [9.752, 9.817, 19.91], [5.869, 9.122, 24.382], [5.862, 2.62, 22.802], [5.954, 8.784, 17.609], [7.615, 5.021, 24.82], [9.414, 4.912, 20.719], [7.529, 9.383, 21.242], [0.61, 2.574, 24.76], [9.364, 3.871, 24.394], [6.013, 3.167, 20.751], [5.868, 5.341, 23.0], [4.07, 1.549, 20.86], [7.616, 6.46, 23.29], [7.706, 6.641, 21.096], [9.912, 4.817, 18.514], [2.37, 9.119, 24.383], [0.62, 6.454, 23.287], [7.756, 0.056, 19.525], [4.472, 3.252, 14.625], [2.376, 7.866, 22.798], [7.609, 2.578, 24.763], [4.124, 7.827, 24.756], [9.368, 5.344, 23.008], [2.272, 3.113, 20.815], [4.116, 1.208, 23.282], [2.547, 7.332, 13.461], [2.794, 1.54, 16.862], [7.114, 1.477, 20.683], [2.224, 5.379, 14.406], [0.625, 7.825, 24.754], [1.326, 9.724, 15.088], [2.368, 5.338, 22.997], [9.367, 9.123, 24.388], [5.802, 4.262, 19.12], [7.536, 6.067, 17.352], [0.618, 10.266, 24.813], [9.095, 8.092, 20.726], [3.155, 10.197, 11.155], [4.527, 6.526, 21.083], [2.365, 0.09, 22.994], [0.616, 1.206, 23.287], [2.366, 3.87, 24.39], [10.473, 6.646, 20.976], [5.869, 7.869, 22.798], [5.084, 7.358, 18.705], [0.093, 4.366, 13.001], [5.995, 5.788, 14.792], [2.327, 4.928, 19.226], [9.158, 6.266, 16.956], [1.381, 2.574, 18.918], [0.886, 4.357, 14.834], [5.33, 4.383, 15.799], [3.568, 1.322, 12.051], [4.308, 5.005, 17.057], [6.296, 8.249, 15.746], [9.79, 7.403, 18.081], [3.99, 7.53, 14.746], [3.847, 9.325, 16.996], [2.535, 10.404, 16.527], [4.879, 4.052, 11.595], [1.473, 2.68, 14.544], [5.601, 0.02, 18.771], [9.418, 0.37, 17.001], [9.344, 1.376, 18.464], [7.331, 8.446, 19.086], [3.529, 0.296, 14.852], [1.06, 4.188, 18.286], [0.632, 10.285, 17.39], [4.138, 0.098, 19.866], [3.631, 8.908, 8.591], [9.08, 7.338, 15.397], [4.752, 9.186, 10.087]]}, "structure_after_r2SCAN": {"cell_angstrom": [10.5, 10.5, 30.0], "elements": "O O O O O O Si O O O O Si O Si O O O O O O Si Si O O O Si O O Si Si O O Si O O O Si Si O O O Si O Si O Si O O O O O Si Si Si O O Si Si O Si O Si O Si O O O Si O O O Si O O O Hf O O O Hf Hf Hf O O O Hf Hf O O O O O O O O O O O Hf O O Hf O Hf O Hf O O Hf Hf O O Hf O O Hf Hf Hf O O O O O Hf Hf Hf O O O O O O Hf O O O Hf Hf O O Hf Hf O O O O O O Mo O Mo Mo O O O O O O Mo O O O Ge O O O Ge O Ge Ge O O", "tags": "1000110101101101010001000110101111010011010010111001100011011011001000101211222212112122121222211111122121122121211221122221211112122112111222121111111111111111111111111111", "positions_angstrom": [[0.775, 7.474, 13.375], [0.661, 9.747, 8.156], [6.392, 0.08, 5.891], [7.056, 6.276, 7.781], [9.043, 0.867, 11.634], [6.598, 4.369, 9.604], [3.548, 4.322, 8.403], [0.811, 0.814, 13.009], [1.014, 5.761, 5.533], [2.331, 8.486, 9.802], [4.01, 8.225, 7.232], [2.032, 4.522, 5.832], [3.55, 6.445, 12.007], [6.442, 9.388, 9.92], [0.21, 8.219, 6.038], [8.57, 2.02, 9.407], [8.786, 9.761, 6.881], [3.621, 5.342, 9.641], [6.623, 9.384, 8.305], [3.448, 2.837, 9.05], [7.683, 5.137, 8.712], [5.816, 7.476, 14.675], [4.848, 4.446, 7.434], [6.923, 8.059, 5.956], [3.56, 4.6, 5.18], [10.226, 6.349, 9.537], [7.076, 5.652, 11.839], [0.083, 6.417, 7.944], [0.836, 9.114, 9.629], [8.781, 2.547, 7.905], [7.138, 8.174, 10.724], [2.452, 4.06, 11.695], [0.347, 10.543, 14.39], [3.033, 9.17, 12.567], [0.452, 0.403, 5.778], [0.448, 2.598, 11.036], [10.4, 6.648, 6.334], [6.131, 1.59, 6.458], [0.547, 5.269, 10.433], [8.754, 7.386, 12.741], [1.228, 3.154, 5.383], [0.84, 4.114, 11.582], [7.602, 1.926, 7.018], [0.953, 1.858, 6.344], [10.34, 7.922, 10.034], [5.069, 4.354, 5.827], [8.698, 5.898, 9.712], [6.187, 7.831, 13.115], [7.24, 2.848, 11.566], [2.431, 1.623, 6.954], [10.278, 2.245, 7.398], [0.124, 1.121, 11.6], [7.852, 1.562, 10.782], [3.51, 1.493, 8.146], [5.62, 2.829, 5.507], [5.017, 1.381, 7.612], [7.293, 7.25, 12.102], [6.505, 4.279, 11.228], [8.871, 6.285, 5.848], [3.645, 5.051, 11.254], [0.909, 10.435, 10.665], [7.275, 6.494, 6.189], [10.139, 1.15, 15.361], [9.808, 7.858, 13.883], [2.263, 4.556, 7.444], [8.531, 4.134, 7.773], [6.786, 0.37, 10.499], [10.399, 9.663, 6.71], [6.222, 5.468, 5.434], [3.064, 0.186, 8.955], [9.709, 9.482, 13.963], [7.186, 9.444, 6.77], [3.026, 10.672, 19.007], [4.608, 10.519, 24.816], [10.095, 4.818, 15.669], [1.148, 0.866, 19.393], [9.844, 2.872, 22.814], [8.104, 8.078, 24.77], [8.11, 10.521, 24.818], [6.356, 4.12, 24.398], [6.382, 8.185, 20.701], [8.107, 1.461, 23.293], [8.302, 10.35, 17.272], [4.476, 4.288, 20.903], [4.606, 2.826, 24.765], [3.671, 2.024, 13.941], [4.61, 6.706, 23.292], [9.857, 0.342, 23.004], [4.984, 9.557, 20.855], [4.605, 5.269, 24.824], [1.455, 1.527, 21.172], [2.85, 2.866, 22.813], [1.111, 5.266, 24.828], [9.852, 8.12, 22.812], [6.359, 0.343, 23.001], [7.051, 3.58, 16.505], [1.044, 4.246, 21.065], [1.859, 4.168, 16.558], [4.728, 5.732, 19.374], [8.193, 4.279, 21.122], [10.198, 10.03, 19.843], [6.36, 9.371, 24.39], [6.353, 2.869, 22.81], [6.305, 9.016, 17.595], [8.105, 5.27, 24.828], [9.89, 5.158, 20.792], [8.014, 9.646, 21.21], [1.101, 2.824, 24.768], [9.854, 4.12, 24.402], [6.479, 3.453, 20.755], [6.359, 5.59, 23.008], [4.506, 1.792, 20.839], [8.107, 6.709, 23.298], [8.205, 6.902, 21.09], [10.373, 4.993, 18.459], [2.861, 9.368, 24.391], [1.111, 6.703, 23.295], [8.183, 0.279, 19.487], [4.946, 3.354, 14.638], [2.866, 8.115, 22.806], [8.1, 2.827, 24.771], [4.614, 8.076, 24.764], [9.859, 5.593, 23.016], [2.75, 3.306, 20.835], [4.607, 1.457, 23.29], [2.76, 7.451, 13.495], [3.224, 1.684, 16.765], [7.489, 1.741, 20.546], [2.251, 5.567, 14.415], [1.116, 8.074, 24.762], [1.632, 9.816, 15.045], [2.859, 5.588, 23.005], [9.858, 9.372, 24.396], [6.278, 4.597, 19.151], [7.912, 6.183, 17.406], [1.109, 10.515, 24.821], [9.594, 8.347, 20.77], [3.199, 10.358, 11.181], [4.994, 6.769, 21.089], [2.855, 0.34, 23.002], [1.106, 1.456, 23.295], [2.857, 4.119, 24.398], [10.961, 6.891, 20.967], [6.36, 8.118, 22.806], [5.464, 7.589, 18.675], [0.218, 4.35, 13.04], [6.397, 5.93, 14.867], [2.756, 5.238, 19.073], [9.537, 6.34, 17.032], [1.881, 2.763, 18.919], [1.117, 4.328, 14.855], [5.79, 4.469, 15.84], [3.808, 1.424, 12.044], [4.724, 5.058, 17.064], [6.55, 8.428, 15.711], [10.106, 7.565, 18.085], [4.216, 7.479, 14.81], [4.14, 9.439, 16.973], [2.878, 10.546, 16.481], [4.96, 4.179, 11.64], [1.875, 2.715, 14.395], [5.962, 0.294, 18.65], [9.831, 0.619, 17.014], [9.802, 1.631, 18.455], [7.677, 8.713, 19.049], [3.873, 0.35, 14.785], [1.524, 4.347, 18.267], [1.042, 10.488, 17.361], [4.583, 0.355, 19.824], [3.662, 8.897, 8.671], [9.499, 7.294, 15.384], [4.79, 9.261, 10.114]]}, "run_times": ["melt and quench of 2 cells with the learned potential PET-MAD, 64 runs (172 atoms): 2,213 to 8,244 s each on 4 vCPUs (AMD EPYC, Intel Xeon).", "r²SCAN relaxation, 128 runs (172 atoms): 115 to 1,035 s each on 16 vCPUs (AMD EPYC, Intel Xeon).", "HSE06 single point, 4 runs (172 atoms): 483 to 725 s each on 16 vCPUs (AMD EPYC, Intel Xeon)."]}